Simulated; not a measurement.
{"formula": "RbHSO4", "space_group": "P2_1/c", "property": "electric field gradients and quadrupole couplings", "method": {"name": "r²SCAN", "program": "dft", "known_error": "In our tests on 74 crystals, 83 quadrupole couplings of various elements lay typically 10% from the measured ones, and within 25% four times in five, though small ones can be far off."}, "notes": ["The gradients are for atoms at rest. Vzz is the tensor's principal value of largest size. A coupling is the size of eQVzz/h, for the isotope's tabulated quadrupole moment Q (Stone, IAEA, INDC(NDS)-0833, 2021). A site's number counts its element's sites in the structure's order.", "Our tests had no ²H. Where water or a CH₃, NH₃ or NH₄ group turns, a measured coupling is an average, and can be far smaller.", "The remaining notes are on the crystal's structure and ground state.", "The gap in r²SCAN is typically 20 to 30% too narrow, by our tests."], "caution": "Some of these results are doubtful; see the notes after them.", "values": {"sites": {"Rb1": {"Vzz_1e21_V_per_m2": -1.45, "asymmetry": 0.57, "Vzz_axis": "at 51° to its shortest bond (to O)", "isotope": "87Rb", "quadrupole_coupling_size_MHz": 4.67, "highest_NQR_line_MHz": 2.46}, "Rb2": {"Vzz_1e21_V_per_m2": 2.36, "asymmetry": 0.64, "Vzz_axis": "at 75° to its shortest bond (to O)", "isotope": "87Rb", "quadrupole_coupling_size_MHz": 7.6, "highest_NQR_line_MHz": 4.05}, "H1": {"Vzz_1e21_V_per_m2": 2.69, "asymmetry": 0.16, "isotope": "2H", "quadrupole_coupling_size_MHz": 0.186, "highest_NQR_line_MHz": 0.147}, "H2": {"Vzz_1e21_V_per_m2": 2.62, "asymmetry": 0.14, "isotope": "2H", "quadrupole_coupling_size_MHz": 0.181, "highest_NQR_line_MHz": 0.142}, "S1": {"Vzz_1e21_V_per_m2": 5.17, "asymmetry": 0.3, "isotope": "33S", "quadrupole_coupling_size_MHz": 8.67, "highest_NQR_line_MHz": 4.4}, "S2": {"Vzz_1e21_V_per_m2": 5.56, "asymmetry": 0.31, "isotope": "33S", "quadrupole_coupling_size_MHz": 9.32, "highest_NQR_line_MHz": 4.74}, "O1": {"Vzz_1e21_V_per_m2": 12.8, "asymmetry": 0.16, "isotope": "17O", "quadrupole_coupling_size_MHz": 7.93, "highest_NQR_line_MHz": 2.37}, "O2": {"Vzz_1e21_V_per_m2": 13.7, "asymmetry": 0.05, "isotope": "17O", "quadrupole_coupling_size_MHz": 8.46, "highest_NQR_line_MHz": 2.54}, "O3": {"Vzz_1e21_V_per_m2": 14.4, "asymmetry": 0.92, "isotope": "17O", "quadrupole_coupling_size_MHz": 8.94, "highest_NQR_line_MHz": 2.4}, "O4": {"Vzz_1e21_V_per_m2": 12.8, "asymmetry": 0.1, "isotope": "17O", "quadrupole_coupling_size_MHz": 7.92, "highest_NQR_line_MHz": 2.37}, "O5": {"Vzz_1e21_V_per_m2": 12.7, "asymmetry": 0.18, "isotope": "17O", "quadrupole_coupling_size_MHz": 7.87, "highest_NQR_line_MHz": 2.35}, "O6": {"Vzz_1e21_V_per_m2": 13.5, "asymmetry": 0.11, "isotope": "17O", "quadrupole_coupling_size_MHz": 8.35, "highest_NQR_line_MHz": 2.5}, "O7": {"Vzz_1e21_V_per_m2": 15.0, "asymmetry": 0.79, "isotope": "17O", "quadrupole_coupling_size_MHz": 9.28, "highest_NQR_line_MHz": 2.54}, "O8": {"Vzz_1e21_V_per_m2": 12.8, "asymmetry": 0.09, "isotope": "17O", "quadrupole_coupling_size_MHz": 7.91, "highest_NQR_line_MHz": 2.37}}}, "structure": {"cell": {"a": 14.223, "b": 4.617, "c": 14.695, "beta": 119.87}, "sites": [["Rb", "4e", 0.1224, 0.1218, 0.4174], ["Rb", "4e", 0.3767, 0.7065, 0.3375], ["H", "4e", 0.1374, 0.7054, 0.6136], ["H", "4e", 0.3766, 0.206, 0.1415], ["S", "4e", 0.126, 0.2055, 0.1748], ["S", "4e", 0.3717, 0.7285, 0.5798], ["O", "4e", 0.0337, 0.0892, 0.18], ["O", "4e", 0.1006, 0.0188, 0.6185], ["O", "4e", 0.1487, 0.002, 0.1014], ["O", "4e", 0.2248, 0.2131, 0.2766], ["O", "4e", 0.2853, 0.6036, 0.4835], ["O", "4e", 0.3332, 0.5337, 0.1196], ["O", "4e", 0.4112, 0.4883, 0.6685], ["O", "4e", 0.4673, 0.6925, 0.0733]], "relaxed_in": "r²SCAN", "starting_structure": "a measured one from the Crystallography Open Database"}, "ground_state": {"method": "r²SCAN", "program": "dft", "energy_above_hull_meV_per_atom": 0, "magnetic_order": "none"}, "notes_on_the_results": {"notes": ["Where the asymmetry is near 1, Vzz's sign and axis say little."]}, "run_times": {"this_property": ["r²SCAN single point with electric field gradients (56 atoms, 48 k-points): 20 s on 16 vCPUs (AMD EPYC)."]}}